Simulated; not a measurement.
{"formula": "AlIr2O6", "space_group": "P321", "property": "magnetic moments under pressure", "method": {"name": "r²SCAN, from cells of slightly less and more volume with the shape and atoms relaxed, at 0 K", "program": "dft", "known_error": "In our tests of r²SCAN on three strongly magnetic metals, the net moment's fall with pressure was within 12% of the measured one in two of them, but three times too small in YFe₂, and in 29 crystals whose d ln m/d ln V was 1 or more, another meta-GGA found no magnetic order in half, and typically differed by a factor of two in the rest."}, "notes": ["The values leave out spin–orbit coupling.", "The remaining notes are on the crystal's structure and ground state.", "Without a U, r²SCAN can turn an insulating oxide or halide with moments into a metal.", "The magnetic orders were compared without spin–orbit coupling, which is strong on Ir, and can change which is lowest.", "r²SCAN can give a metal moments that are too large, or that the real one lacks, and can choose the wrong order."], "caution": "The crystal's structure or ground state is in some doubt; see the notes after the results.", "values": {"log_moment_slope_with_log_volume": 2.06, "hydrostatic_bulk_modulus_GPa": 256}, "structure": {"cell": {"a": 8.5, "c": 4.258}, "sites": [["Al", "1a", 0, 0, 0], ["Al", "2d", "1/3", "2/3", 0.4931], ["Ir", "3e", 0.3459, 0, 0], ["Ir", "3f", 0.6805, 0, 0.5], ["O", "6g", 0.1025, 0.215, 0.2307], ["O", "6g", 0.1193, 0.5738, 0.2557], ["O", "6g", 0.2158, 0.4519, 0.7286]], "relaxed_in": "r²SCAN", "starting_structure": "a calculated one from the Alexandria database"}, "ground_state": {"method": "r²SCAN", "program": "dft", "energy_above_hull_meV_per_atom": 56, "magnetic_order": "antiferromagnetic", "kind_of_order_is_decided_in_this_method": false}, "notes_on_the_results": {"notes": ["With 2% less and more volume (steps of 0.02 in ln V), and the shape and atoms relaxed, in the same magnetic order, the pressure changes by +5.32 and −4.92 GPa, which is a bulk modulus of 256 GPa. Each 1% of volume changes a by 0.21% and c by 0.57%.", "The integral of the spin density's size, which is 0.19 μB per atom, changes by −4.38% when squeezed and by +3.85% when stretched, so d ln m/d ln V is 2.06.", "The remaining notes are on the crystal's structure and ground state.", "The magnetic order is undecided, since the lowest states are too close to rank with confidence.", "In its magnetic order, a distortion strains the crystal by up to 0.3% and shifts atoms by up to 0.02 Å, which is averaged out in the structure that is given."]}, "run_times": {"this_property": ["r²SCAN relaxation in a fixed cell, 7 runs (54 atoms, 180 k-points, spin-polarised): from 3.5 min (2 steps) to 7.0 min (5 steps) on 16 vCPUs (AMD EPYC), summing to 37 min."]}}